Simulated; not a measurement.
{"formula": "Cu2Zn3Al", "space_group": "Fddd", "property": "relaxed structure and formation energy", "method": {"name": "r²SCAN", "program": "dft", "known_error": "On alloys and other crystals with few anions or none in our tests, it missed measured formation enthalpies by 0.05 eV per atom and volumes by 1.5% on average. Its competing phases and elements may have used any of our builds. Put on one zero, their energies agreed within 0.13 meV per atom in nine of ten, but about one magnetic run in fifty ended in another state."}, "notes": ["A learned potential took the relaxation's first steps, and DFT finished it. No distortion of lower symmetry was looked for, except any that an order of spins or orbitals brings, so the crystal may be unstable against one.", "The hull is built from a list of measured and predicted phases of these elements, in the same method. Most of those were relaxed by a learned potential and then loosely by DFT, which in a few left the potential's cell as it was.", "In our tests the cohesive energies of 22 transition metals missed by 0.4 eV per atom on average, and a compound carries its elements' errors in proportion.", "The states at the Fermi level are averaged over about 0.1 eV.", "A label such as Zn1 counts that element's sites, in the structure's order.", "The formation energy is relative to fcc Cu, hcp Zn and fcc Al.", "Our list of phases has no other structure of this formula, so none was compared."], "structure": {"origin_choice": 2, "cell": {"a": 5.334, "b": 7.492, "c": 15.702}, "sites": [["Cu", "16g", 0.125, 0.125, 0.4586], ["Zn", "8a", 0.125, 0.125, 0.125], ["Zn", "16g", 0.125, 0.125, 0.2913], ["Al", "8b", 0.125, 0.125, 0.625]], "relaxed_in": "r²SCAN", "before_relaxation": {"source": "a calculated one from the Alexandria database", "space_group": "Fddd", "origin_choice": 2, "cell": {"a": 5.381, "b": 7.55, "c": 16.232}, "sites": [["Cu", "16g", 0.125, 0.125, 0.4588], ["Zn", "8a", 0.125, 0.125, 0.125], ["Zn", "16g", 0.125, 0.125, 0.2918], ["Al", "8b", 0.125, 0.125, 0.625]]}}, "values": {"formation_energy_eV_per_atom": -0.07, "energy_above_hull_meV_per_atom": 73, "cohesive_energy_eV_per_atom": 2.7, "band_gap_eV": 0.0, "states_at_fermi_level_per_eV_per_atom": 0.29, "unenhanced_sommerfeld_coefficient_mJ_per_K2_per_mol_of_atoms": 0.68, "density_g_per_cm3": 7.41, "volume_Å3_per_atom": 13.07, "magnetic_order": "none", "dimensions_of_bonding": 3, "is_polar": false, "nearest_neighbours_Å": {"Cu–Al": 2.61, "Zn–Zn": 2.61}, "neighbours": {"Cu": "3 Al (1 at 2.61 and 2 at 2.65 Å), 7 Zn at 2.63 to 2.67 Å and 2 Cu at 2.64 Å [cuboctahedron]", "Zn1": "6 Zn (2 at 2.61 and 4 at 2.65 Å), 4 Cu at 2.65 Å and 2 Al at 2.67 Å [cuboctahedron]", "Zn2": "5 Zn (1 at 2.61, 2 at 2.64 and 2 at 2.65 Å), 5 Cu (1 at 2.63, 2 at 2.64 and 2 at 2.67 Å) and 2 Al at 2.65 Å [cuboctahedron]", "Al": "6 Cu (2 at 2.61 and 4 at 2.65 Å) and 6 Zn (4 at 2.65 and 2 at 2.67 Å) [cuboctahedron]"}, "lowest_mixture_of_other_formulas": [{"formula": "Cu17Zn35", "space_group": "P1", "share_of_atoms": 0.619, "formation_energy_eV_per_atom": -0.115, "structure_is_from": "the Materials Project"}, {"formula": "Cu3ZnAl4", "space_group": "R-3m", "share_of_atoms": 0.333, "formation_energy_eV_per_atom": -0.21, "structure_is_from": "our own calculations"}, {"formula": "CuZn7", "space_group": "P-6m2", "share_of_atoms": 0.048, "formation_energy_eV_per_atom": -0.048, "structure_is_from": "Alexandria"}], "energy_above_that_mixture_meV_per_atom": 73}, "notes_on_the_results": {"notes": ["No lower state came from starting with parallel spins."]}, "run_times": {"relaxation_and_ground_state": ["The learned potential PET-MAD, first guess at the structure, which DFT may not use (12 atoms): 11 s on 4 vCPUs (AMD EPYC).", "r²SCAN single point, 4 runs (12 atoms): from 11 s (240 k-points, light settings) to 22 s (240 k-points, spin-polarised, light settings) on 4 vCPUs (AMD EPYC), summing to 64 s.", "r²SCAN single point (12 atoms, 720 k-points): 9 s on 16 vCPUs (AMD EPYC).", "r²SCAN relaxation, 2 runs (12 atoms): 13 s (256 k-points, 7 steps) and 20 s (720 k-points, 6 steps) on 16 vCPUs (AMD EPYC).", "r²SCAN single point with band energies (12 atoms, 288 k-points, bands at 229 k-points): 12 s on 16 vCPUs (AMD EPYC).", "Together these used 19 vCPU-minutes."]}}